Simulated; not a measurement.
{"formula": "C13H16N2O3", "space_group": "P-1", "property": "Bader charges", "method": {"name": "r²SCAN+rVV10, with Bader's analysis of the density", "program": "our DFT code", "known_error": "In our tests on over 100 crystals, our DFT code's and VASP's mean charges of an element differed by 0.01 e in the median, and by about 0.3 e at most, in perchlorates, where our DFT code's match a calculation with all the electrons."}, "notes": ["Sites are numbered by element in the order of the structure's list, and are given only where an element's atoms differ by 0.05 e or more.", "A Bader charge is not an oxidation state: in a salt it's usually smaller, and in an alloy it also counts how the atoms share the space.", "Our own script averages the atoms' charges, and gives any maximum of the density on a bond between two like atoms of a non-metal or metalloid to those atoms.", "The remaining notes are on the crystal's structure and ground state.", "In a crystal of molecules, the gap in r²SCAN+rVV10 was typically 35 to 45% narrower than by G₀W₀ in our tests."], "values": {"mean_charges_e": {"C": 0.22, "H": 0.21, "O": -1.25, "N": -1.3}, "charges_of_unlike_sites_e": {"C1": 0.58, "C2": 0.44, "C3": -0.03, "C4": 0.04, "C5": -0.03, "C6": -0.03, "C7": 0.86, "C8": 0.29, "C9": 0.41, "C10": -0.03, "C11": -0.03, "C12": 0.43, "C13": 0.0, "H1": -0.02, "H2": 0.11, "H3": 0.05, "H4": 0.65, "H5": 0.04, "H6": 0.4, "H7": 0.03, "H8": 0.06, "H9": 0.03, "H10": 0.48, "H11": 0.63, "H12": 0.1, "H13": 0.07, "H14": 0.11, "H15": 0.08, "H16": 0.6, "O1": -1.21, "O2": -1.27, "O3": -1.26, "N1": -1.36, "N2": -1.23}, "mean_basin_volumes_Å3": {"C": 9.5, "H": 5.0, "O": 17.7, "N": 13.2}}, "structure": {"cell": {"a": 7.74, "b": 7.782, "c": 11.167, "alpha": 95.42, "beta": 107.03, "gamma": 113.66}, "sites": [["C", "2i", 0.0302, 0.1979, 0.4137], ["C", "2i", 0.0297, 0.0435, 0.3416], ["C", "2i", 0.1273, 0.6892, 0.2898], ["C", "2i", 0.1578, 0.0968, 0.7678], ["C", "2i", 0.1352, 0.5482, 0.2091], ["C", "2i", 0.178, 0.0186, 0.8893], ["C", "2i", 0.2094, 0.3408, 0.5156], ["C", "2i", 0.2186, 0.8812, 0.2841], ["C", "2i", 0.2346, 0.5972, 0.1219], ["C", "2i", 0.3211, 0.9333, 0.1998], ["C", "2i", 0.3283, 0.7916, 0.119], ["C", "2i", 0.3802, 0.1609, 0.4615], ["C", "2i", 0.3839, 0.311, 0.5378], ["H", "2i", 0.0415, 0.9805, 0.9128], ["H", "2i", 0.0466, 0.6487, 0.3552], ["H", "2i", 0.0624, 0.3984, 0.2133], ["H", "2i", 0.123, 0.6598, 0.5745], ["H", "2i", 0.1593, 0.2374, 0.7862], ["H", "2i", 0.1271, 0.3252, 0.0176], ["H", "2i", 0.2, 0.8895, 0.8743], ["H", "2i", 0.2872, 0.1171, 0.7399], ["H", "2i", 0.3068, 0.1251, 0.9722], ["H", "2i", 0.2789, 0.4974, 0.9641], ["H", "2i", 0.3416, 0.5679, 0.7503], ["H", "2i", 0.3954, 0.0837, 0.1967], ["H", "2i", 0.4052, 0.8303, 0.0516], ["H", "2i", 0.5136, 0.1407, 0.4714], ["H", "2i", 0.5244, 0.412, 0.614], ["H", "2i", 0.4816, 0.4198, 0.1302], ["O", "2i", 0.1448, 0.7889, 0.6147], ["O", "2i", 0.2068, 0.4836, 0.5801], ["O", "2i", 0.4027, 0.6093, 0.8449], ["N", "2i", 0.2076, 0.0291, 0.3655], ["N", "2i", 0.248, 0.4569, 0.043]], "relaxed_in": "r²SCAN+rVV10", "starting_structure": "a measured one from the Crystallography Open Database"}, "ground_state": {"method": "r²SCAN+rVV10", "program": "our DFT code", "energy_above_hull_meV_per_atom": 154, "magnetic_order": "none"}, "notes_on_the_results": {"notes": ["The remaining notes are on the crystal's structure and ground state.", "Its volume ends 8% smaller than in the measured structure from which it began. The calculation leaves out thermal and zero-point expansion."]}, "run_times": {"this_property": ["Our DFT code, r²SCAN+rVV10 single point with Bader charges (68 atoms, 80 k-points): 65 s on 16 vCPUs (Intel Xeon)."]}}